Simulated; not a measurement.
{"formula": "Mg2Mn3O8", "space_group": "R-3m", "property": "electronic permittivity and Born charges", "method": {"name": "HSE06 perturbation theory, with the ions held, on the structure from r²SCAN+U (U = 1.7 eV on Mn), in its magnetic order", "program": "dft", "known_error": "In our tests of HSE06 on 15 magnetic insulators, beside four in which it gave no value or didn't finish, the electronic permittivity was typically 6% from the measured one, and no crystal's mean error was much over 10%, except in two compounds of Eu, whose values were 20 and 51% too high."}, "notes": ["The indices and the reflectance, at normal incidence, hold well below the gap and above the vibrations, and the polarisability is by Clausius and Mossotti's relation. A single permittivity is a mean over directions, and the single index and the reflectance follow from the mean electronic permittivity. The principal indices are listed lowest first, and the birefringence is their spread.", "Tensors have x along a and y in the plane of a and b, and a Born tensor is that of the atom at its site's listed position, with a row for each direction of the field. An element's sites are numbered in the structure's order.", "The structure's stability wasn't tested in HSE06.", "The remaining notes are on the crystal's structure and ground state.", "In our tests on oxides, the gap in r²SCAN with a U missed measured ones by 0.5 eV on average, and was about as often too wide as too narrow.", "r²SCAN+U can choose the wrong magnetic order, or give one to a crystal that really has none."], "values": {"electronic_permittivity": 5.1, "refractive_index": 2.26, "principal_refractive_indices": [1.915, 2.411, 2.411], "birefringence": 0.496, "reflectance_below_the_gap": 0.149, "electronic_polarisability_Å3_per_formula_unit": 18.2, "electronic_permittivity_tensor": [[5.81, 0, 0], [0, 5.81, 0], [0, 0, 3.67]], "born_charges_e": [{"site": "Mg", "mean": 2.31, "tensor": [[1.9, 0, 0], [0, 1.9, 0], [0, 0, 3.13]]}, {"site": "Mn", "mean": 4.1, "tensor": [[3.89, 0, 0], [0, 6.63, 1.31], [0, 0.65, 1.76]]}, {"site": "O1", "mean": -2.19, "tensor": [[-2.9, 0, 0], [0, -2.9, 0], [0, 0, -0.77]]}, {"site": "O2", "mean": -2.09, "tensor": [[-1.88, -0.73, -0.44], [-0.73, -2.72, 0.25], [-0.42, 0.24, -1.67]]}]}, "structure": {"cell": {"a": 5.651, "c": 14.318}, "sites": [["Mg", "6c", 0, 0, 0.3511], ["Mn", "9d", 0.5, 0, 0.5], ["O", "6c", 0, 0, 0.0986], ["O", "18h", 0.1539, 0.8461, 0.2412]], "relaxed_in": "r²SCAN+U (U = 1.7 eV on Mn)", "starting_structure": "a guess, made by putting other elements into another crystal's structure, and relaxing or resizing it with learned potentials"}, "ground_state": {"method": "r²SCAN+U", "program": "dft", "energy_above_hull_meV_per_atom": 0, "magnetic_order": "ferromagnetic"}, "run_times": {"this_property": ["HSE06 single point (13 atoms, 50 k-points, spin-polarised): 24 s on 16 vCPUs (Intel Xeon).", "HSE06 DFPT permittivity and Born charges with their ground state (13 atoms, 50 k-points, further k-points of its own for the field's response, spin-polarised): 6.0 min on 16 vCPUs (Intel Xeon).", "Together these used 1.7 vCPU-hours."]}}